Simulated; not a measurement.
{"material": "amorphous Hf₂Y₂O₇ on InP", "family": "amorphous insulators on silicon, germanium and other cubic channels", "design": {"channel": "InP", "host": "Hf", "guest": "Y", "share": 0.5, "nitrogen": 0}, "what": "one cell of amorphous Hf₂Y₂O₇", "formula": "Hf18Y18O63", "method": "Quenched from the melt with the learned potential PET-MAD, which also gave the vibrations, and relaxed with its cell in r²SCAN (our DFT code). The gap with vibrations is from one snapshot, so its difference from the gap at rest is noisy. A gap is at Γ. It passes over one filled level for every 20 anions, and up to as many empty ones that are spread over fewer than ten atoms. The optical permittivity is from r²SCAN in VASP.", "check_against_measurements": {"summary": "This method failed its check, against internal photoemission from one group on 12 channels and photoemission from seven groups on silicon. Between channels, a change in the insulator's conduction edge over the channel's valence edge was 0.68 eV off (root mean square), where 0.5 was allowed and predicting no change gives 0.70. A change of insulator was 0.69 eV off for electrons, against 0.64, and 0.87 for holes, against 0.92. Without silica, both were about twice as far off as predicting no change. Against internal photoemission, the conduction edges of insulators other than silica lay 0.5 eV too low on silicon, on average, and 0.5 eV too high on germanium. Barriers for holes were 0.7 eV too high on average, and Al₂O₃'s and HfO₂'s on silicon 0.9 to 2.3 eV too high. Nine of the alloy channels weren't compared, SiGe among them. The channel's gap, which the barrier for electrons subtracts, is unchecked, as are the density, the permittivity and the bonds.", "properties": {}}, "caveats": ["By our own rule, a cell is partly crystallised if its cations' strongest Bragg peak is over half a perfect crystal's. Glassy ones have 0.15 to 0.4 of it, and some lie between.", "The hybrid's gaps of these glasses can miss those of real films by about 2 eV either way. Silica's is 9.9 eV against a measured 8.9 (Afanas'ev and Stesmans, 2000)."], "quench_ps": 14.1, "partly_crystallised": false, "density_g_cm3": 7.149, "optical_permittivity_zz": 4.01, "gap_ev": {"r2scan": 4.376, "hse06": 5.448, "dielectric_dependent_pbe0": 6.207, "dielectric_dependent_pbe0_with_vibrations": 6.054}, "cations": {"Hf": {"anions_around": 6.056, "median_bond_angstrom": 2.091}, "Y": {"anions_around": 6.5, "median_bond_angstrom": 2.288}}, "largest_force_left_ev_angstrom": 0.044, "structure_from_learned_potential": {"lattice_angstrom": [[11.054, 0.0, 0.0], [0.0, 11.054, 0.0], [0.0, 0.0, 11.054]], "sites_fractional": [["O", 0.3579, 0.275, 0.5657], ["Hf", 0.255, 0.1934, 0.1694], ["Hf", 0.2832, 0.1578, 0.8865], ["O", 0.04, 0.0342, 0.5295], ["O", 0.845, 0.1757, 0.0069], ["O", 0.9266, 0.078, 0.8057], ["O", 0.2477, 0.0368, 0.2741], ["Hf", 0.7787, 0.4613, 0.7414], ["O", 0.6182, 0.0197, 0.0481], ["O", 0.9376, 0.6786, 0.0822], ["Y", 0.9076, 0.6684, 0.5251], ["O", 0.8186, 0.2066, 0.2508], ["O", 0.9689, 0.0186, 0.2915], ["O", 0.7173, 0.9914, 0.3464], ["O", 0.3955, 0.5568, 0.1215], ["Hf", 0.9618, 0.144, 0.1559], ["O", 0.6744, 0.0471, 0.801], ["O", 0.1797, 0.2903, 0.761], ["Y", 0.6295, 0.1335, 0.2154], ["O", 0.942, 0.961, 0.0767], ["O", 0.6038, 0.327, 0.3564], ["Hf", 0.3913, 0.9613, 0.3791], ["O", 0.7061, 0.7391, 0.5275], ["O", 0.3218, 0.3219, 0.2727], ["Y", 0.4499, 0.8964, 0.0323], ["O", 0.945, 0.8005, 0.3797], ["O", 0.1093, 0.8277, 0.1925], ["O", 0.9239, 0.333, 0.7404], ["Y", 0.1183, 0.9195, 0.3845], ["Y", 0.8004, 0.3724, 0.3708], ["Hf", 0.2711, 0.6584, 0.5371], ["Y", 0.7203, 0.6622, 0.0313], ["O", 0.8057, 0.5125, 0.9153], ["O", 0.2333, 0.793, 0.6559], ["O", 0.2164, 0.2979, 0.0099], ["O", 0.5502, 0.4011, 0.6059], ["O", 0.1484, 0.5349, 0.1633], ["Hf", 0.6075, 0.5821, 0.539], ["O", 0.6999, 0.313, 0.8334], ["O", 0.6493, 0.5968, 0.737], ["O", 0.6165, 0.128, 0.5829], ["Y", 0.7878, 0.1742, 0.6931], ["Hf", 0.0842, 0.4532, 0.6774], ["O", 0.0969, 0.5912, 0.5231], ["Y", 0.9667, 0.686, 0.8503], ["Y", 0.1551, 0.4244, 0.3588], ["Hf", 0.006, 0.9552, 0.7], ["O", 0.2729, 0.7958, 0.3992], ["Y", 0.6306, 0.802, 0.3415], ["Y", 0.2764, 0.6944, 0.2161], ["O", 0.9553, 0.7885, 0.6704], ["Hf", 0.5003, 0.6774, 0.7975], ["O", 0.1248, 0.0978, 0.027], ["O", 0.771, 0.4899, 0.5404], ["Y", 0.4656, 0.4613, 0.2677], ["Y", 0.7907, 0.9759, 0.9426], ["O", 0.3124, 0.5539, 0.3779], ["O", 0.2594, 0.4993, 0.6439], ["O", 0.4129, 0.0977, 0.7712], ["O", 0.8354, 0.2238, 0.4983], ["Y", 0.5576, 0.1734, 0.9078], ["Hf", 0.9695, 0.5118, 0.1451], ["O", 0.579, 0.6011, 0.3628], ["Y", 0.1844, 0.1786, 0.5837], ["O", 0.3, 0.0128, 0.5355], ["Hf", 0.1444, 0.9075, 0.0163], ["O", 0.2913, 0.9611, 0.9071], ["Y", 0.2658, 0.4867, 0.9828], ["Hf", 0.3944, 0.3985, 0.7062], ["O", 0.2805, 0.7843, 0.0424], ["Hf", 0.9221, 0.8282, 0.2009], ["Hf", 0.5178, 0.2364, 0.4908], ["Hf", 0.3211, 0.9409, 0.7119], ["O", 0.4076, 0.3058, 0.8606], ["O", 0.9588, 0.4863, 0.3221], ["O", 0.1672, 0.0546, 0.743], ["O", 0.4599, 0.8601, 0.2341], ["Hf", 0.7691, 0.3494, 0.0167], ["O", 0.0579, 0.8608, 0.8705], ["O", 0.4797, 0.1185, 0.3514], ["Y", 0.0235, 0.2496, 0.892], ["O", 0.3952, 0.5416, 0.8361], ["O", 0.0895, 0.2454, 0.2392], ["O", 0.7731, 0.4782, 0.1524], ["O", 0.0905, 0.3408, 0.5266], ["Hf", 0.8575, 0.06, 0.4342], ["O", 0.5169, 0.8897, 0.4822], ["O", 0.9604, 0.3574, 0.0501], ["O", 0.798, 0.7839, 0.9014], ["O", 0.9276, 0.5593, 0.6988], ["O", 0.5459, 0.7325, 0.9638], ["O", 0.1048, 0.5242, 0.8582], ["O", 0.7454, 0.7853, 0.1825], ["Y", 0.6353, 0.9286, 0.6331], ["O", 0.4806, 0.8529, 0.7493], ["O", 0.3863, 0.1258, 0.0447], ["O", 0.8274, 0.9894, 0.6018], ["O", 0.6144, 0.282, 0.0774], ["O", 0.4477, 0.641, 0.6086]]}, "structure_after_r2scan": {"lattice_angstrom": [[11.382, 0.06, -0.011], [0.06, 11.003, -0.03], [-0.011, -0.03, 10.797]], "sites_fractional": [["O", 0.3599, 0.2773, 0.5722], ["Hf", 0.2524, 0.1926, 0.1723], ["Hf", 0.2836, 0.1636, 0.8838], ["O", 0.0395, 0.038, 0.5304], ["O", 0.8408, 0.1743, 0.0056], ["O", 0.9241, 0.0744, 0.8073], ["O", 0.2486, 0.0298, 0.269], ["Hf", 0.7838, 0.4636, 0.7394], ["O", 0.613, 0.0231, 0.0496], ["O", 0.9377, 0.6759, 0.0799], ["Y", 0.9107, 0.6651, 0.5182], ["O", 0.8211, 0.2027, 0.2553], ["O", 0.9718, 0.0182, 0.2915], ["O", 0.7181, 0.9932, 0.3505], ["O", 0.3865, 0.5498, 0.1224], ["Hf", 0.9625, 0.1462, 0.1559], ["O", 0.6724, 0.0496, 0.8027], ["O", 0.1669, 0.2876, 0.7641], ["Y", 0.6294, 0.137, 0.2209], ["O", 0.9394, 0.9643, 0.0738], ["O", 0.6024, 0.318, 0.3484], ["Hf", 0.39, 0.9565, 0.378], ["O", 0.7065, 0.7418, 0.5256], ["O", 0.3185, 0.3183, 0.2813], ["Y", 0.4498, 0.9009, 0.0326], ["O", 0.9543, 0.7993, 0.3781], ["O", 0.1094, 0.8259, 0.1869], ["O", 0.9196, 0.3317, 0.7444], ["Y", 0.1204, 0.9199, 0.3854], ["Y", 0.7936, 0.3759, 0.3666], ["Hf", 0.2698, 0.6547, 0.54], ["Y", 0.7266, 0.6633, 0.0306], ["O", 0.8132, 0.5131, 0.9162], ["O", 0.2395, 0.7901, 0.6616], ["O", 0.2179, 0.2974, 0.0127], ["O", 0.5512, 0.403, 0.5901], ["O", 0.1435, 0.5333, 0.1649], ["Hf", 0.6091, 0.5863, 0.538], ["O", 0.6974, 0.3182, 0.8295], ["O", 0.6475, 0.5948, 0.7415], ["O", 0.6157, 0.1307, 0.5827], ["Y", 0.7857, 0.1747, 0.695], ["Hf", 0.084, 0.4511, 0.6808], ["O", 0.1007, 0.5913, 0.5211], ["Y", 0.9681, 0.6873, 0.8501], ["Y", 0.1524, 0.4264, 0.3597], ["Hf", 0.0083, 0.9558, 0.7005], ["O", 0.2724, 0.7934, 0.399], ["Y", 0.6309, 0.8053, 0.3372], ["Y", 0.2717, 0.6905, 0.2139], ["O", 0.9624, 0.7883, 0.6641], ["Hf", 0.5037, 0.6796, 0.8043], ["O", 0.123, 0.0977, 0.03], ["O", 0.7682, 0.4942, 0.5388], ["Y", 0.4581, 0.4587, 0.2724], ["Y", 0.7832, 0.9765, 0.9484], ["O", 0.3113, 0.5514, 0.3796], ["O", 0.2552, 0.4969, 0.6498], ["O", 0.4117, 0.0986, 0.7699], ["O", 0.8314, 0.2285, 0.5011], ["Y", 0.5526, 0.1787, 0.9058], ["Hf", 0.9699, 0.508, 0.144], ["O", 0.5788, 0.6006, 0.3585], ["Y", 0.188, 0.1797, 0.5829], ["O", 0.2951, 0.0097, 0.5341], ["Hf", 0.1502, 0.909, 0.0158], ["O", 0.2916, 0.9641, 0.9069], ["Y", 0.2648, 0.4836, 0.978], ["Hf", 0.4033, 0.4158, 0.6983], ["O", 0.2862, 0.7868, 0.0419], ["Hf", 0.927, 0.8292, 0.1976], ["Hf", 0.5148, 0.2357, 0.4907], ["Hf", 0.3228, 0.9403, 0.7135], ["O", 0.4014, 0.3133, 0.8518], ["O", 0.9561, 0.4869, 0.3251], ["O", 0.1667, 0.0542, 0.744], ["O", 0.4631, 0.8585, 0.2332], ["Hf", 0.7699, 0.3473, 0.0147], ["O", 0.0626, 0.8587, 0.8709], ["O", 0.476, 0.1139, 0.3506], ["Y", 0.0201, 0.2376, 0.8891], ["O", 0.3969, 0.5496, 0.8421], ["O", 0.091, 0.243, 0.2442], ["O", 0.7783, 0.476, 0.1551], ["O", 0.0912, 0.339, 0.5276], ["Hf", 0.8586, 0.0646, 0.432], ["O", 0.5149, 0.8883, 0.484], ["O", 0.9601, 0.3474, 0.0542], ["O", 0.8, 0.7854, 0.897], ["O", 0.9296, 0.5578, 0.695], ["O", 0.5526, 0.7339, 0.9725], ["O", 0.1025, 0.5274, 0.8612], ["O", 0.7535, 0.7896, 0.1822], ["Y", 0.6383, 0.9312, 0.6315], ["O", 0.481, 0.8529, 0.7507], ["O", 0.3851, 0.1298, 0.044], ["O", 0.8273, 0.9907, 0.6003], ["O", 0.6183, 0.2847, 0.0746], ["O", 0.4456, 0.6251, 0.6117]]}, "run_times": ["r²SCAN and HSE06 on the channel's crystal in our DFT code (8 atoms): 28 s on 16 vCPUs (AMD EPYC).", "melt, quench and vibrations of the glass with PET-MAD, 6 runs (99 atoms): 831 to 927 s each on 4 vCPUs (Intel Xeon).", "r²SCAN relaxation of the glass in our DFT code, 6 runs (99 atoms): 112 to 301 s each on 16 vCPUs (AMD EPYC, Intel Xeon).", "levels of the glass in our DFT code, once with HSE06 and twice with dielectric-dependent PBE0, 6 runs (99 atoms): 342 to 863 s each on 16 vCPUs (AMD EPYC, Intel Xeon).", "melt and quench of the insulator on the channel with PET-MAD, 10 runs (232 atoms): 573 to 1,317 s each on 16 vCPUs (AMD EPYC, Intel Xeon).", "r²SCAN relaxation of the stack in our DFT code, 10 runs (232 atoms): 196 to 885 s each on 16 vCPUs (AMD EPYC, Intel Xeon)."]}